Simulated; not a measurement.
{"material": "Co(0001) on YSi(111) (CrB structure)", "family": "metal films on ceramics with which they would react", "design": {"metal": "Co(0001)", "substrate": "YSi(111)"}, "interface": "Co(0001) on YSi(111) (CrB structure)", "metal_structure": "hcp", "model": "A clean film on a clean face, at 0 K. It is strained to a common cell with at least six of its atoms to a layer, and never to a smaller one or a multiple of that, even where the two lattices match, so it usually meets the face at many different sites. The work of adhesion is the work to part them, or twice the metal's surface energy if that is less. The contact angle follows from it by the Young–Dupré equation.", "method": "r²SCAN+rVV10 with PAW at 450 eV, in the DFT code. The learned potential PET-MAD searched for the face's reconstruction and the film's placing, and DFT relaxed the lowest that it found, with the ceramic's lower half held and the film's outer layers rigid. There is no dipole correction. Each material's crystal and surface energy, and an insulator's band edges, were calculated once beforehand, and aren't among this design's timed runs.", "check_against_measurements": {"summary": "This method failed its check. On 45 pairs that would react, changes in the work of adhesion were 1.3 J/m² from those of liquid drops, mostly read at second hand, where 0.45 was allowed and predicting none gives 0.94. Under half of the large changes had the right sign. The drops' works were divided by 0.78, for temperature. A real drop lies on the products of its reaction, while this film lies on the unreacted crystal. The angle was not scored, and the height and any barrier are unchecked.", "properties": {}}, "known_limit": "The work to part is the strained film's, while the metal's surface energy is the unstrained one. The contact angle, the cap on the work of adhesion and any interface energy therefore mix the two, and may be biased where the strain changes the film's area by over 5%, as it does in this cell. The size of that bias wasn't calculated.", "warnings": ["The pair was screened for reactions by a potential with no spin, which can miss this metal's."], "work_of_adhesion_J_per_m2": 2.97, "work_to_part_J_per_m2": 2.97, "work_to_part_before_sides_relax_J_per_m2": 3.37, "work_to_part_by_PET_MAD_J_per_m2": 3.62, "given_back_as_sides_relax_J_per_m2": {"film": 0.14, "ceramic": 0.26}, "contact_angle_degrees": 80, "metal_surface_energy_J_per_m2": 2.55, "ceramic_surface_energy_mean_of_both_faces_J_per_m2": 1.32, "first_layer_above_highest_ceramic_atom_angstrom": 1.91, "first_layer_to_nearest_ceramic_atom": {"Co–Si": {"least_angstrom": 2.3, "mean_angstrom": 2.58, "film_atoms": 17, "film_atoms_near_the_least": 12, "near_means_within_angstrom": 0.35}, "Co–Y": {"least_angstrom": 2.58, "mean_angstrom": 2.93, "film_atoms": 17, "film_atoms_near_the_least": 9, "near_means_within_angstrom": 0.35}}, "in_the_top_angstrom_of_a_cell_of_the_bare_face": "2 Si and 2 Y", "area_angstrom2": 94.0, "film_principal_strains": [0.0556, -0.0041], "angle_as_laid_between_film_shortest_in_plane_bond_and_face_shortest_repeat_degrees": 7.2, "k_mesh": [3, 3, 1], "crystals": ["YSi is indexed in Cmcm, with a = 4.275 Å, b = 10.536 Å, c = 3.833 Å, as DFT relaxed it. It started from the Materials Project's entry mp-9972, which PET-MAD relaxed first."], "structure_relaxed_by_PET_MAD": {"cell_angstrom": [[7.292, 5.512, 0.0], [-9.763, 5.512, 0.0], [0.0, 0.0, 25.181]], "elements": ["Si", "Si", "Si", "Y", "Y", "Y", "Y", "Y", "Y", "Si", "Si", "Si", "Si", "Si", "Si", "Y", "Y", "Y", "Y", "Y", "Y", "Si", "Si", "Si", "Si", "Si", "Si", "Y", "Y", "Y", "Y", "Y", "Y", "Si", "Si", "Si", "Co", "Co", "Co", "Co", "Co", "Co", "Co", "Co", "Co", "Co", "Co", "Co", "Co", "Co", "Co", "Co", "Co", "Co", "Co", "Co", "Co", "Co", "Co", "Co", "Co", "Co", "Co", "Co", "Co", "Co", "Co", "Co", "Co", "Co", "Co", "Co", "Co", "Co", "Co", "Co", "Co", "Co", "Co", "Co", "Co", "Co", "Co", "Co", "Co", "Co", "Co", "Co", "Co", "Co", "Co", "Co", "Co", "Co", "Co", "Co", "Co", "Co", "Co", "Co", "Co", "Co", "Co", "Co"], "positions_angstrom": [[-2.296, 10.754, 5.5], [1.782, 5.242, 5.5], [-3.903, 5.242, 5.5], [1.918, 8.164, 5.73], [-3.767, 8.164, 5.73], [0.31, 2.652, 5.73], [-1.051, 5.959, 6.313], [-6.736, 5.959, 6.313], [4.634, 5.959, 6.313], [-0.964, 8.922, 6.362], [3.114, 3.41, 6.362], [-2.571, 3.41, 6.362], [-2.406, 7.999, 8.264], [1.672, 2.487, 8.264], [-4.013, 2.487, 8.264], [-9.528, 5.427, 8.443], [1.842, 5.427, 8.443], [-3.843, 5.427, 8.443], [0.454, 8.78, 9.141], [-5.215, 8.766, 9.076], [-1.133, 3.269, 9.135], [-0.967, 6.236, 9.116], [-6.643, 6.221, 9.131], [4.717, 6.234, 9.091], [-8.39, 4.839, 11.938], [3.074, 5.024, 12.104], [-2.49, 4.874, 11.994], [-2.448, 7.824, 11.369], [1.682, 2.357, 11.324], [-3.921, 2.401, 11.294], [0.348, 5.704, 11.609], [-5.37, 5.722, 11.718], [5.957, 5.638, 11.58], [0.691, 8.581, 12.084], [-5.235, 8.616, 12.018], [-1.016, 2.962, 12.162], [6.423, 10.729, 13.867], [4.772, 8.874, 13.821], [3.399, 6.776, 13.822], [9.059, 10.46, 13.935], [3.898, 11.176, 13.886], [2.313, 9.158, 13.805], [0.791, 7.188, 13.902], [3.024, 13.372, 13.882], [1.342, 11.462, 14.146], [-0.226, 9.525, 13.905], [5.548, 13.038, 13.965], [0.478, 13.728, 13.801], [-1.143, 11.792, 13.766], [-2.686, 9.804, 13.776], [-2.077, 14.055, 13.896], [-3.794, 12.222, 13.908], [2.091, 15.666, 13.836], [6.756, 12.187, 15.782], [5.109, 10.26, 15.804], [3.548, 8.289, 15.757], [2.038, 6.377, 15.767], [4.173, 12.545, 15.804], [2.637, 10.56, 15.8], [1.029, 8.679, 15.802], [3.21, 14.827, 15.77], [1.61, 12.953, 15.823], [-0.094, 10.92, 15.823], [-1.564, 8.976, 15.794], [0.596, 15.149, 15.781], [-0.932, 13.197, 15.762], [-2.573, 11.292, 15.726], [7.705, 9.95, 15.794], [6.178, 8.061, 15.791], [-5.124, 11.591, 15.766], [6.552, 10.794, 17.678], [4.982, 8.849, 17.678], [3.411, 6.903, 17.678], [9.133, 10.47, 17.678], [3.972, 11.119, 17.678], [2.401, 9.173, 17.678], [0.831, 7.228, 17.678], [2.961, 13.388, 17.678], [1.391, 11.443, 17.678], [-0.18, 9.497, 17.678], [5.542, 13.064, 17.678], [0.381, 13.713, 17.678], [-1.19, 11.767, 17.678], [-2.76, 9.822, 17.678], [-2.2, 14.037, 17.678], [-3.771, 12.091, 17.678], [1.951, 15.658, 17.678], [6.739, 12.2, 19.681], [5.169, 10.254, 19.681], [3.598, 8.308, 19.681], [2.028, 6.363, 19.681], [4.158, 12.524, 19.681], [2.588, 10.578, 19.681], [1.017, 8.633, 19.681], [3.148, 14.794, 19.681], [1.578, 12.848, 19.681], [0.007, 10.902, 19.681], [-1.563, 8.957, 19.681], [0.567, 15.118, 19.681], [-1.003, 13.172, 19.681], [-2.574, 11.227, 19.681], [7.75, 9.93, 19.681], [6.179, 7.984, 19.681], [-5.154, 11.551, 19.681]]}, "structure_relaxed_by_DFT": {"cell_angstrom": [[7.292, 5.512, 0.0], [-9.763, 5.512, 0.0], [0.0, 0.0, 25.181]], "elements": ["Si", "Si", "Si", "Y", "Y", "Y", "Y", "Y", "Y", "Si", "Si", "Si", "Si", "Si", "Si", "Y", "Y", "Y", "Y", "Y", "Y", "Si", "Si", "Si", "Si", "Si", "Si", "Y", "Y", "Y", "Y", "Y", "Y", "Si", "Si", "Si", "Co", "Co", "Co", "Co", "Co", "Co", "Co", "Co", "Co", "Co", "Co", "Co", "Co", "Co", "Co", "Co", "Co", "Co", "Co", "Co", "Co", "Co", "Co", "Co", "Co", "Co", "Co", "Co", "Co", "Co", "Co", "Co", "Co", "Co", "Co", "Co", "Co", "Co", "Co", "Co", "Co", "Co", "Co", "Co", "Co", "Co", "Co", "Co", "Co", "Co", "Co", "Co", "Co", "Co", "Co", "Co", "Co", "Co", "Co", "Co", "Co", "Co", "Co", "Co", "Co", "Co", "Co", "Co"], "positions_angstrom": [[-2.296, 10.754, 5.5], [1.782, 5.242, 5.5], [-3.903, 5.242, 5.5], [1.918, 8.164, 5.73], [-3.767, 8.164, 5.73], [0.31, 2.652, 5.73], [-1.051, 5.959, 6.313], [-6.736, 5.959, 6.313], [4.634, 5.959, 6.313], [-0.964, 8.922, 6.362], [3.114, 3.41, 6.362], [-2.571, 3.41, 6.362], [-2.406, 7.999, 8.264], [1.672, 2.487, 8.264], [-4.013, 2.487, 8.264], [-9.528, 5.427, 8.443], [1.842, 5.427, 8.443], [-3.843, 5.427, 8.443], [0.467, 8.778, 9.088], [-5.208, 8.771, 9.051], [-1.124, 3.266, 9.07], [-0.948, 6.225, 9.107], [-6.627, 6.216, 9.117], [4.728, 6.219, 9.087], [-8.347, 4.96, 11.815], [3.11, 5.066, 11.958], [-2.532, 5.009, 11.845], [-2.385, 7.921, 11.319], [1.7, 2.459, 11.294], [-3.921, 2.468, 11.269], [0.377, 5.786, 11.591], [-5.377, 5.808, 11.68], [5.992, 5.752, 11.576], [0.662, 8.666, 11.994], [-5.167, 8.697, 11.973], [-1.038, 3.15, 12.015], [6.403, 10.757, 13.923], [4.789, 8.904, 13.89], [3.351, 6.814, 13.869], [9.097, 10.43, 13.94], [3.885, 11.206, 13.93], [2.312, 9.226, 13.871], [0.787, 7.279, 13.942], [3.068, 13.443, 13.929], [1.32, 11.563, 14.174], [-0.212, 9.616, 13.922], [5.609, 13.053, 14.003], [0.543, 13.794, 13.838], [-1.156, 11.876, 13.798], [-2.667, 9.898, 13.844], [-2.193, 14.091, 13.906], [-3.805, 12.314, 13.986], [2.068, 15.737, 13.902], [6.745, 12.295, 15.895], [5.105, 10.388, 15.871], [3.554, 8.405, 15.824], [2.01, 6.506, 15.861], [4.17, 12.662, 15.891], [2.601, 10.677, 15.897], [0.988, 8.774, 15.844], [3.225, 14.977, 15.835], [1.654, 13.051, 15.904], [-0.048, 11.048, 15.924], [-1.574, 9.095, 15.854], [0.64, 15.302, 15.85], [-0.915, 13.356, 15.794], [-2.536, 11.419, 15.797], [7.752, 10.094, 15.869], [6.195, 8.214, 15.881], [-5.116, 11.718, 15.855], [6.534, 10.796, 17.872], [4.964, 8.851, 17.872], [3.393, 6.905, 17.872], [9.115, 10.472, 17.872], [3.954, 11.121, 17.872], [2.383, 9.175, 17.872], [0.813, 7.23, 17.872], [2.943, 13.39, 17.872], [1.373, 11.445, 17.872], [-0.198, 9.499, 17.872], [5.524, 13.066, 17.872], [0.363, 13.715, 17.872], [-1.208, 11.769, 17.872], [-2.778, 9.824, 17.872], [-2.218, 14.039, 17.872], [-3.789, 12.093, 17.872], [1.933, 15.66, 17.872], [6.721, 12.202, 19.876], [5.151, 10.256, 19.876], [3.58, 8.31, 19.876], [2.01, 6.365, 19.876], [4.14, 12.526, 19.876], [2.57, 10.58, 19.876], [0.999, 8.635, 19.876], [3.13, 14.796, 19.876], [1.56, 12.85, 19.876], [-0.011, 10.904, 19.876], [-1.581, 8.959, 19.876], [0.549, 15.12, 19.876], [-1.021, 13.174, 19.876], [-2.592, 11.229, 19.876], [7.732, 9.932, 19.876], [6.161, 7.986, 19.876], [-5.172, 11.553, 19.876]]}, "notes_on_the_results": {"warnings": ["The ceramic itself would cleave for less than the work of adhesion, at 2.64 J/m².", "By PET-MAD's energies of known phases, these two would react, by 0.27 eV an atom. This is their contact before any new phase has grown."]}, "run_times": ["search of a film's placings with PET-MAD (104 atoms): 73 s on 16 vCPUs (Intel Xeon).", "r²SCAN+rVV10 relaxation of a slab (104 atoms): 873 s on 60 vCPUs (AMD EPYC).", "r²SCAN+rVV10 relaxation of a slab, 4 runs (36 to 68 atoms): 33 to 1,934 s each on 16 vCPUs (AMD EPYC)."]}